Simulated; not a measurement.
{"formula": "TaRh2Pd", "space_group": "P4/mmm", "property": "electric field gradients and quadrupole couplings", "method": {"name": "r²SCAN", "program": "our DFT code", "known_error": "In our tests on 74 crystals, 83 quadrupole couplings of various elements lay typically 10% from the measured ones, and within 25% four times in five, though small ones can be far off."}, "notes": ["The gradients are for atoms at rest. Vzz is the tensor's principal value of largest size. A coupling is the size of eQVzz/h, for the isotope's tabulated quadrupole moment Q (Stone, IAEA, INDC(NDS)-0833, 2021).", "Spin–orbit coupling is left out, which can move the gradients at and beside Ta. In our tests it moved some heavy elements' by next to nothing, and Bi's in Bi₂Se₃ by over half.", "The gradient at Pd is what is left of large parts that cancel. In our repeats of gradients over 0.3 × 10²¹ V/m² that passed our other checks, our DFT code's and VASP's sizes differed by over a quarter at 3 of 36 sites of Pd and 12 of 55 of Pt."], "caution": "Some of these results are doubtful; see the notes after them.", "structure": {"cell": {"a": 3.937, "c": 3.784}, "sites": [["Ta", "1a", 0, 0, 0], ["Rh", "2e", 0, 0.5, 0.5], ["Pd", "1c", 0.5, 0.5, 0]], "relaxed_in": "r²SCAN", "starting_structure": "a calculated one from the Alexandria database"}, "values": {"sites": {"Ta": {"Vzz_1e21_V_per_m2": -1.95, "asymmetry": 0.0, "isotope": "181Ta", "quadrupole_coupling_size_MHz": 149, "highest_NQR_line_MHz": 32.0}, "Rh": {"Vzz_1e21_V_per_m2": -4.61, "asymmetry": 0.37}, "Pd": {"Vzz_1e21_V_per_m2": -4.0, "asymmetry": 0.0, "Vzz_axis": "along c", "isotope": "105Pd", "quadrupole_coupling_size_MHz": 63.8, "highest_NQR_line_MHz": 19.1}}}, "ground_state": {"method": "r²SCAN", "program": "our DFT code", "energy_above_hull_meV_per_atom": 32, "magnetic_order": "none"}, "notes_on_the_results": {"notes": ["By Löwdin's projections, Pd's d orbitals hold 9.14 electrons, and dxy + dx²−y² − (dxz + dyz)/2 − dz² is −0.03, with z along the axis of Vzz. These counts move charge from anions to cations, so they compare only between sites with like neighbours, and to about 0.03 electron. A positive imbalance makes Vzz more positive, but uneven p orbitals, which aren't counted, often outweigh it.", "At Ta and Rh, a coarser mesh of k-points may change the gradient by up to a quarter, or by 0.04 × 10²¹ V/m² where it is small."]}, "run_times": {"this_property": ["Our DFT code, r²SCAN single point with electric field gradients (4 atoms, 16,464 k-points): 18 s on 16 vCPUs (AMD EPYC).", "Our DFT code, r²SCAN single point with electric field gradients (4 atoms, 6,750 k-points): 26 s on 4 vCPUs (AMD EPYC).", "Our DFT code, r²SCAN single point (4 atoms, 3,456 k-points): 22 s on 4 vCPUs (AMD EPYC).", "Together these used 8.0 vCPU-minutes."]}}